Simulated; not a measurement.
{"formula": "TaTeS", "space_group": "P2_1/m", "property": "one free layer's structure and bands, and the energy to peel it off the crystal", "method": {"name": "r²SCAN+rVV10", "program": "dft", "known_error": "In our tests its exfoliation energies lay within the wide scatter of measurements for three crystals and 35% under the one measurement for a fourth, and of gapless layers only graphene has been compared, whose work function it put 0.3 eV too low."}, "notes": ["The layer's values leave out spin–orbit coupling.", "The shortest contact between the crystal's layers is S–S.", "The layer was relaxed with about 14 Å of vacuum between its images, keeping its symmetry, and wasn't tested for distortions or unstable vibrations. Its cell is converged to about 0.3% by its stress, with any steps made between relaxations in fixed cells.", "The space group and the ground state are the bulk crystal's, as are the sizes of the errors in the later notes, though their warnings about the method hold for the layer too."], "caution": "Some of these results are doubtful; see the notes after them.", "structure": {"free_layer": {"layer_group_in_its_standard_setting": "p2_1/m11", "cell": {"a": 3.43, "b": 6.445, "gamma": 90.0}, "columns": ["element", "x", "y", "height_Å"], "atoms": [["Ta", 0.25, 0.8064, -0.088], ["Ta", 0.75, 0.1936, 0.088], ["Te", 0.25, 0.4276, -1.662], ["Te", 0.75, 0.5724, 1.662], ["S", 0.75, 0.9171, -1.604], ["S", 0.25, 0.0829, 1.604]], "relaxed_in": "r²SCAN+rVV10"}, "bulk_crystal": {"cell": {"a": 6.497, "b": 3.454, "c": 6.242, "beta": 90.78}, "sites": [["Ta", "2e", 0.1878, 0.25, 0.0138], ["Te", "2e", 0.5737, 0.25, 0.2515], ["S", "2e", 0.9127, 0.25, 0.7391]], "relaxed_in": "r²SCAN+rVV10", "starting_structure": "a calculated one from the Alexandria database"}}, "values": {"exfoliation_energy_meV_per_Å2": 23.3, "exfoliation_energy_meV_per_atom": 87, "exfoliation_energy_from_a_better_stacking_meV_per_Å2": 24.3, "layer_band_gap_eV": 0.0, "layer_states_at_fermi_level_per_eV_per_atom": 0.38, "layer_work_function_eV": 5.29, "layer_magnetic_order": "none", "layer_thickness_between_outermost_nuclei_Å": 3.32, "layer_strain_when_freed_percent": {"least": -0.8, "greatest": -0.7}, "layer_spacing_in_the_crystal_Å": 6.24, "shortest_contact_between_layers_Å": 3.64}, "ground_state": {"method": "r²SCAN+rVV10", "program": "dft", "energy_above_hull_meV_per_atom": 59, "magnetic_order": "none"}, "notes_on_the_results": {"notes": ["By an estimate from runs of rigid layers, the crystal would gain 1.0 meV/Å² by sliding its layers to another stacking."]}, "run_times": {"this_property": ["r²SCAN+rVV10 single point, 8 runs (6 atoms): from 22 s (144 k-points, cell with vacuum) to 68 s (144 k-points, spin-polarised, cell with vacuum) on 4 vCPUs, summing to 5.5 min.", "r²SCAN+rVV10 single point, 4 runs (6 atoms, 1,584 k-points): 13 to 24 s each on 16 vCPUs (AMD EPYC), summing to 77 s.", "r²SCAN+rVV10 relaxation in a fixed cell, 2 runs (6 atoms, 144 k-points, cell with vacuum): 9 s (6 steps) and 14 s (7 steps) on 16 vCPUs (AMD EPYC).", "r²SCAN+rVV10 relaxation in a fixed cell (6 atoms, 144 k-points, cell with vacuum, 5 steps): 3 s on one H100 GPU.", "r²SCAN+rVV10 relaxation in a fixed cell (6 atoms, 144 k-points, cell with vacuum, 4 steps): 50 s on 4 vCPUs (Intel Xeon Platinum 8175M).", "r²SCAN+rVV10 single point (6 atoms, 144 k-points, cell with vacuum): 22 s on 4 vCPUs (AMD EPYC).", "r²SCAN+rVV10 single point with band energies (6 atoms, 144 k-points, bands at 188 k-points, cell with vacuum): 14 s on 16 vCPUs (AMD EPYC).", "Together these used 57 vCPU-minutes and 3 s of an H100."]}}